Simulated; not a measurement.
{"material": "amorphous Sn₀.₇Hf₀.₃O₂ on GaN", "family": "amorphous insulators on GaN and silicon carbide", "design": {"channel": "GaN", "host": "Sn", "guest": "Hf", "share": 0.3, "nitrogen": 0}, "what": "band alignment of amorphous Sn₀.₇Hf₀.₃O₂ on GaN(0001)", "method": "The line-up is the mean of 10 stacks in r²SCAN, and the insulator's edges are the median of 6 vibrating cells in dielectric-dependent PBE0. All were quenched with the learned potential PET-MAD. The channel's edges are HSE06's, with spin–orbit coupling. The code is our DFT code, but for the channel's lattice and spin–orbit shift and the permittivity, which are VASP's. The interfaces are abrupt, with no interlayer. A stack has a gap if r²SCAN gives it over 0.3 eV at its one k-point. The others are averaged in, and the barriers are unsound if they are the majority. The optical permittivity is from r²SCAN in VASP.", "check_against_measurements": {"summary": "Barriers for holes were compared with 18 photoemission values from three groups, mostly of simple oxides on GaN. A change of insulator within one group's values was 0.63 eV off, against 1.03 eV for predicting no change, but among the metal oxides alone it was hardly better than predicting no change. Barriers for electrons failed the same check (1.6 eV off, no better than no change), and oxynitrides, the interface's own dipole and the other properties are unchecked.", "properties": {"barrier for holes": {"bar": "missed, with an error in a change of 0.63 eV, where 0.5 was allowed and predicting no change gives 1.03", "least_change_taken_as_resolved": "0.65 eV"}}, "failed": {"barrier for electrons": "an error in a change of 1.63 eV, against a bar of 0.50 and 1.60 for predicting no change"}}, "known_limit": "Against 12 measured cases on GaN and SiC, ten of this method's conduction edges were within about 0.8 eV, as often high as low. MgO's was about 3 eV too low, and that of an oxide of Al and Ti 1.5 eV too high. So a change in the barrier for electrons between insulators was no better than predicting none.", "caveats": ["By our own rule, a cell is partly crystallised if its cations' strongest Bragg peak is over half a perfect crystal's. Glassy ones have 0.15 to 0.4 of it, and some lie between.", "The hybrid's gaps of these glasses can miss those of real films by about 2 eV either way. Silica's is 9.9 eV against a measured 8.9 (Afanas'ev and Stesmans, 2000), and MgO's barriers on GaN are 2.3 eV for holes and 0.1 for electrons, against a measured 1.2 and 2.8 (Supardan and colleagues, 2019)."], "percent_of_stacks_with_a_gap": 100.0, "channel_gap_ev": 3.154, "values": {"electron_barrier_ev": -0.439, "hole_barrier_ev": 1.206, "insulator_gap_ev": 3.921, "density_g_cm3": 6.732, "optical_permittivity": 3.863}, "standard_errors_of_sampling": {"electron_barrier_ev": 0.139, "hole_barrier_ev": 0.141, "insulator_gap_ev": 0.122, "density_g_cm3": 0.162, "optical_permittivity": 0.092}, "partly_crystallised_but_counted_with_the_rest": {"stacks": "2 of 10", "cells_of_the_glass": "0 of 6"}, "definitions": "The barrier for holes is the channel's valence edge less the insulator's, and that for electrons is the insulator's conduction edge less the channel's. By our own rule, the glass's valence edge passes over one filled level for every 20 anions, which in oxides usually puts it 0.2 to 0.7 eV under the highest, and with nitrogen can put it further. Its conduction edge passes over up to as many empty levels that are spread over fewer than ten atoms.", "run_times": ["r²SCAN and HSE06 on the channel's crystal in our DFT code (4 atoms): 11 s on 16 vCPUs (Intel Xeon).", "melt, quench and vibrations of the glass with PET-MAD, 6 runs (108 atoms): 1,080 to 2,006 s each on 4 vCPUs (AMD EPYC, Intel Xeon).", "r²SCAN relaxation of the glass in our DFT code, 6 runs (108 atoms): 212 to 473 s each on 16 vCPUs (Intel Xeon).", "levels of the glass in our DFT code, once with HSE06 and twice with dielectric-dependent PBE0, 6 runs (108 atoms): 682 to 1,866 s each on 16 vCPUs (Intel Xeon).", "melt and quench of the insulator on the channel with PET-MAD, 10 runs (288 atoms): 807 to 1,310 s each on 16 vCPUs (AMD EPYC, Intel Xeon).", "r²SCAN relaxation of the stack in our DFT code, 10 runs (378 atoms): 413 to 1,434 s each on 16 vCPUs (Intel Xeon)."]}